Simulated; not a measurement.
{"formula": "Ba3MgRh2O9", "space_group": "P6_3/mmc", "property": "band gap", "method": {"name": "HSE06, without phonons or spin–orbit coupling", "program": "dft", "known_error": "In our one test on a magnet of a 4d or 5d metal HSE06's gap was about 2 eV wider than the measured one, and in 44 magnetic insulators of 3d metals it missed by 0.7 eV on average."}, "notes": ["Whether the gap is direct is judged in the zone of the magnetic cell, which is twice as large as the crystal's primitive cell and folds its bands.", "An atomic sphere holds only a third to three quarters of a 4d or 5d ion's spin.", "The remaining notes are on the crystal's structure and ground state.", "Without a U, r²SCAN can turn an insulating oxide or halide with moments into a metal.", "r²SCAN can give a metal moments that are too large, or that the real one lacks, and can choose the wrong order."], "caution": "Some of these results are doubtful; see the notes after them.", "values": {"band_gap_eV": 1.23, "gap_type": "direct", "least_direct_gap_eV": 1.23, "sizes_of_the_largest_moments_within_atomic_spheres_μB": {"Rh": 0.89, "O": 0.25}}, "structure": {"cell": {"a": 5.755, "c": 14.186}, "sites": [["Ba", "2b", 0, 0, 0.25], ["Ba", "4f", "1/3", "2/3", 0.0879], ["Mg", "2a", 0, 0, 0], ["Rh", "4f", "1/3", "2/3", 0.6545], ["O", "6h", 0.5171, 0.0342, 0.25], ["O", "12k", 0.1711, 0.3422, 0.5822]], "relaxed_in": "r²SCAN", "starting_structure": "a guess, made by putting other elements into another crystal's structure, and relaxing or resizing it with learned potentials"}, "ground_state": {"method": "r²SCAN", "program": "dft", "energy_above_hull_meV_per_atom": 0, "band_gap_eV": 0.0, "magnetic_order": "antiferromagnetic", "kind_of_order_is_decided_in_this_method": false}, "notes_on_the_results": {"notes": ["HSE06's state is the lower of two that were found with the d or f orbitals filled differently, by 15 meV per atom.", "HSE06 can hold up moments and open a false gap in a compound of a 4d or 5d metal that is really a metal, as many ruthenates and molybdates are.", "The structure was relaxed as a metal's, since r²SCAN leaves it no gap.", "The remaining notes are on the crystal's structure and ground state.", "The magnetic order is undecided, since the lowest states are too close to rank with confidence.", "In its magnetic order, a distortion shifts atoms by up to 0.02 Å, which is averaged out in the structure that is given.", "The ground state leaves out spin–orbit coupling, which is strong on Rh, and can change or remove the moments, and with them the order and any gap."]}, "run_times": {"this_property": ["HSE06 single point with band energies (60 atoms, 8 k-points, bands at 10 k-points, spin-polarised): 4.5 min on 32 vCPUs (AMD EPYC).", "PBEsol+U single point, 5 runs (60 atoms, 4 k-points, spin-polarised): 28 to 41 s each on 4 vCPUs (AMD EPYC), summing to 3.0 min.", "PBEsol+U search for the lowest filling of the orbitals (60 atoms, 4 k-points, spin-polarised, light settings): 7.9 min on 16 vCPUs (AMD EPYC).", "HSE06 single point with band energies, 2 runs (60 atoms, 8 k-points, spin-polarised): 25 min (bands at 7 k-points) and 33 min (bands at 10 k-points) on 32 vCPUs (AMD EPYC).", "Together these used 36 vCPU-hours."]}}